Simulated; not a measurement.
{"formula": "TlBiCu2Cl6", "space_group": "R-3", "property": "refractive index and optical absorption", "method": {"name": "r²SCAN+rVV10 by independent particles, moved to HSE06's gap, without excitons, local fields, phonons or spin–orbit coupling", "program": "dft", "known_error": "In our tests on 54 crystals with direct gaps over 1.2 eV, it missed the refractive index measured below the gap by 3% on average, while Abbe numbers were about a quarter too high, and absorption near the edge was often only half the measured."}, "notes": ["The onsets share the error of HSE06's gap. In our tests on ten halides of Tl or Pb, HSE06 without spin–orbit coupling missed the measured gap by 0.3 eV on average, either way.", "In our tests on five halides of Tl or Pb, HSE06's gap with the coupling was 0.4 to 1.0 eV narrower than the measured one.", "The remaining notes are on the crystal's structure and ground state.", "r²SCAN binds monovalent Cu in halides too weakly against divalent Cu and the metal, by 0.3 to 0.5 eV for each Cu atom in our tests against measurement. So it makes the real CuCl, CuBr and CuI unstable, and halides with less Cu too stable.", "r²SCAN+rVV10 puts Cu's and Ag's filled d levels too high, so such a compound's gap is typically 1 to 2 eV too narrow, and can close.", "With spin–orbit coupling a gap in r²SCAN+rVV10 is usually too narrow, so it needn't be nearer the real one than the gap without."], "caution": "Some of these results are doubtful; see the notes after them.", "values": {"refractive_index_at_long_wavelengths": 2.03, "electronic_permittivity": 4.11, "refractive_index_at_589_nm": 2.13, "refractive_index_at_589_nm_by_polarisation": {"across c": 2.19, "along c": 1.99}, "birefringence_at_long_wavelengths": 0.163, "birefringence_at_589_nm": 0.206, "abbe_number": 12, "onset_of_direct_absorption_at_1_per_μm_eV": 3.43, "onset_above_band_gap_eV": 0.1, "onset_of_direct_absorption_at_10_per_μm_eV": 3.55, "direct_absorption_at_589_nm_per_μm": 0, "efficiency_of_an_ideal_solar_cell_0.5_μm_thick_by_direct_absorption_percent": 1.5}, "structure": {"cell": {"a": 7.038, "c": 19.577}, "sites": [["Tl", "3a", 0, 0, 0], ["Bi", "3b", 0, 0, 0.5], ["Cu", "6c", 0, 0, 0.24], ["Cl", "18f", 0.0039, 0.3715, 0.912]], "relaxed_in": "r²SCAN+rVV10", "starting_structure": "a calculated one from the Alexandria database"}, "ground_state": {"method": "r²SCAN+rVV10", "program": "dft", "energy_above_hull_meV_per_atom": 68, "magnetic_order": "none"}, "notes_on_the_results": {"notes": ["Every transition is moved up by 1.20 eV, which makes the least direct gap 3.42 eV, as in HSE06. The band gap in HSE06 is 3.34 eV, and without phonons nothing is absorbed between the two.", "The transition across r²SCAN+rVV10's least direct gap, at Γ, is allowed: its Kane energy 2|p|²/m is 1.07 eV, as a mean over polarisations (1.6 across c and 0.00 along c). That is summed over the 2 transitions within about 0.03 eV of the lowest.", "The polarisations' onsets lie close together: their spread, from where one reaches 1 per μm to where all do, is 0.07 eV.", "Up to 10 eV, the mean ε₂, smoothed by 0.1 eV, has peaks of 4.5 at 3.9 eV and 5.6 at 7.8 eV.", "Spin–orbit coupling, which is left out, narrows the least direct gap by 0.97 eV, and may move the onsets by as much. The Abbe number would be lower, with the edge so near to blue light. A solar cell's efficiency could be far from this one."]}, "run_times": {"this_property": ["HSE06 single point with band energies (10 atoms, 50 k-points, bands at 2 k-points): 23 s on 16 vCPUs (Intel Xeon).", "r²SCAN+rVV10 single point with independent-particle optics (10 atoms, 4×4×4 k-mesh, 105 bands, k·p interpolation between the k-points): 27 s on 4 vCPUs (AMD EPYC).", "r²SCAN+rVV10 single point with independent-particle optics (10 atoms, 4×4×4 k-mesh, 1 k-point for the optics, 19 empty bands): 30 s on 4 vCPUs (AMD EPYC).", "Together these used 9.9 vCPU-minutes."]}}